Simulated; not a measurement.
{"series": "insertion in a surface bond, as the reaction changes (crystal: Si; face: (001)-2×1; cover of the other sites: H; at a surface Ge atom next to Ge)", "what_changes": "the reaction", "about": "These values are gathered from the members' own records, and the series may have further members that aren't given here. A pair of members is compared in the methods that have both. The methods disagree on it if two put it in opposite orders, each by more than any stated margin, and it's otherwise too close to tell if one is within that margin. Signs are counted likewise. A percentage is null where the mean size is within the margin. Agreement between methods doesn't show that they're right.", "quantities": [{"quantity": "the barrier from the lowest earlier minimum on the surface to the saddle, in eV", "methods_and_checks": ["Plane-wave PAW DFT on slabs in VASP 6.6.1, with no zero-point terms. A learned potential proposed the structures, r²SCAN+rVV10 converged them, and any other method is a single point on those. This sort of step hasn't been checked against measurements. Where 17 of our saddles' energies from the gas were set against experiments, mostly for small molecules on silicon and metals, r²SCAN+rVV10 was off by 0.38 eV on average (70% of their mean size), and too low in 16. On the same structures the error was 0.30 eV (55%) in rev-vdW-DF2, 0.28 eV (51%) in RPBE. These checks, and any counts of repeated searches, are from calculations in our DFT code, another code. On our DFT code's structures for 81 cases, VASP's barriers and energies differed from that code's by a mean 0.016 eV in r²SCAN+rVV10 (1.4% of their mean size), by 0.009 eV or less in HSE06-D3(BJ) and RPBE (under 1%), and by 0.031 eV in rev-vdW-DF2 (3%). In the 38 quickest of 64 cases that were repeated whole, r²SCAN+rVV10's values differed by a median 0.013 eV (1%). But three of those searches ended with another path or site, and had values up to fourfold, or 1.5 eV, apart. RPBE has no dispersion term, so can put a state that dispersion binds, as it does a large adsorbed molecule, far too high. The methods' agreement is therefore also counted without it. A value “on a cluster” is a hybrid's on the slab, corrected to the named method on a cluster that is cut from it, and so isn't independent of that hybrid's."], "members": [{"member": "GaCH₃(g) + H* → GaH(CH₃)*", "r²SCAN+rVV10": 0.65, "HSE06-D3(BJ)": 0.86, "rev-vdW-DF2": 0.61, "RPBE": 0.81, "ωB97M-V on a cluster": 1.18}, {"member": "GeCl₂(g) + H* → GeHCl₂*", "r²SCAN+rVV10": 1.13, "CCSD(T) on a cluster": 1.22, "HSE06-D3(BJ)": 1.17, "rev-vdW-DF2": 1.15, "RPBE": 1.0, "ωB97M-V on a cluster": 1.29}, {"member": "SnCl₂(g) + H* → SnHCl₂*", "r²SCAN+rVV10": 1.39, "CCSD(T) on a cluster": 1.52, "HSE06-D3(BJ)": 1.43, "rev-vdW-DF2": 1.36, "RPBE": 1.24, "ωB97M-V on a cluster": 1.54}], "agreement": {"margin": 0.03, "all methods but RPBE and ωB97M-V on a cluster and CCSD(T) on a cluster": {"on_each_member's_sign": {"agree": 3, "disagree": 0}, "on_each_pair's_order": {"agree": 3, "disagree": 0}}, "all methods": {"on_each_member's_sign": {"agree": 3, "disagree": 0}, "on_each_pair's_order": {"agree": 3, "disagree": 0}}, "HSE06-D3(BJ) against r²SCAN+rVV10": {"on_each_member's_sign": {"agree": 3, "disagree": 0}, "on_each_pair's_order": {"agree": 3, "disagree": 0}, "mean_difference": 0.0967, "mean_absolute_difference_as_percent_of_the_mean_size": 9.1, "mean_absolute_difference_in_changes_between_members_as_percent_of_their_mean_size": 23.0}, "rev-vdW-DF2 against r²SCAN+rVV10": {"on_each_member's_sign": {"agree": 3, "disagree": 0}, "on_each_pair's_order": {"agree": 3, "disagree": 0}, "mean_difference": -0.0167, "mean_absolute_difference_as_percent_of_the_mean_size": 2.8, "mean_absolute_difference_in_changes_between_members_as_percent_of_their_mean_size": 8.1}, "RPBE against r²SCAN+rVV10": {"on_each_member's_sign": {"agree": 3, "disagree": 0}, "on_each_pair's_order": {"agree": 3, "disagree": 0}, "mean_difference": -0.04, "mean_absolute_difference_as_percent_of_the_mean_size": 13.9, "mean_absolute_difference_in_changes_between_members_as_percent_of_their_mean_size": 41.9}, "ωB97M-V on a cluster against r²SCAN+rVV10": {"on_each_member's_sign": {"agree": 3, "disagree": 0}, "on_each_pair's_order": {"agree": 3, "disagree": 0}, "mean_difference": 0.28, "mean_absolute_difference_as_percent_of_the_mean_size": 26.5, "mean_absolute_difference_in_changes_between_members_as_percent_of_their_mean_size": 51.4}, "CCSD(T) on a cluster against r²SCAN+rVV10": {"on_each_member's_sign": {"agree": 2, "disagree": 0}, "on_each_pair's_order": {"agree": 1, "disagree": 0}, "mean_difference": 0.11, "mean_absolute_difference_as_percent_of_the_mean_size": 8.7, "mean_absolute_difference_in_changes_between_members_as_percent_of_their_mean_size": 15.4}}}, {"quantity": "the largest rise on the whole way from the reactants to the products, any desorption included, in eV", "methods_and_checks": ["Plane-wave PAW DFT on slabs in VASP 6.6.1, with no zero-point terms. A learned potential proposed the structures, r²SCAN+rVV10 converged them, and any other method is a single point on those. This sort of step hasn't been checked against measurements. Where 17 of our saddles' energies from the gas were set against experiments, mostly for small molecules on silicon and metals, r²SCAN+rVV10 was off by 0.38 eV on average (70% of their mean size), and too low in 16. On the same structures the error was 0.30 eV (55%) in rev-vdW-DF2, 0.28 eV (51%) in RPBE. These checks, and any counts of repeated searches, are from calculations in our DFT code, another code. On our DFT code's structures for 81 cases, VASP's barriers and energies differed from that code's by a mean 0.016 eV in r²SCAN+rVV10 (1.4% of their mean size), by 0.009 eV or less in HSE06-D3(BJ) and RPBE (under 1%), and by 0.031 eV in rev-vdW-DF2 (3%). In the 38 quickest of 64 cases that were repeated whole, r²SCAN+rVV10's values differed by a median 0.013 eV (1%). But three of those searches ended with another path or site, and had values up to fourfold, or 1.5 eV, apart. RPBE has no dispersion term, so can put a state that dispersion binds, as it does a large adsorbed molecule, far too high. The methods' agreement is therefore also counted without it. A value “on a cluster” is a hybrid's on the slab, corrected to the named method on a cluster that is cut from it, and so isn't independent of that hybrid's."], "members": [{"member": "GaCH₃(g) + H* → GaH(CH₃)*", "r²SCAN+rVV10": 0.65, "HSE06-D3(BJ)": 0.86, "rev-vdW-DF2": 0.61, "RPBE": 0.81, "ωB97M-V on a cluster": 1.18}, {"member": "GeCl₂(g) + H* → GeHCl₂*", "r²SCAN+rVV10": 1.13, "CCSD(T) on a cluster": 1.22, "HSE06-D3(BJ)": 1.17, "rev-vdW-DF2": 1.15, "RPBE": 1.28, "ωB97M-V on a cluster": 1.29}, {"member": "SnCl₂(g) + H* → SnHCl₂*", "r²SCAN+rVV10": 1.39, "CCSD(T) on a cluster": 1.52, "HSE06-D3(BJ)": 1.43, "rev-vdW-DF2": 1.36, "RPBE": 1.54, "ωB97M-V on a cluster": 1.54}], "agreement": {"margin": 0.03, "all methods but RPBE and ωB97M-V on a cluster and CCSD(T) on a cluster": {"on_each_member's_sign": {"agree": 3, "disagree": 0}, "on_each_pair's_order": {"agree": 3, "disagree": 0}}, "all methods": {"on_each_member's_sign": {"agree": 3, "disagree": 0}, "on_each_pair's_order": {"agree": 3, "disagree": 0}}, "HSE06-D3(BJ) against r²SCAN+rVV10": {"on_each_member's_sign": {"agree": 3, "disagree": 0}, "on_each_pair's_order": {"agree": 3, "disagree": 0}, "mean_difference": 0.0967, "mean_absolute_difference_as_percent_of_the_mean_size": 9.1, "mean_absolute_difference_in_changes_between_members_as_percent_of_their_mean_size": 23.0}, "rev-vdW-DF2 against r²SCAN+rVV10": {"on_each_member's_sign": {"agree": 3, "disagree": 0}, "on_each_pair's_order": {"agree": 3, "disagree": 0}, "mean_difference": -0.0167, "mean_absolute_difference_as_percent_of_the_mean_size": 2.8, "mean_absolute_difference_in_changes_between_members_as_percent_of_their_mean_size": 8.1}, "RPBE against r²SCAN+rVV10": {"on_each_member's_sign": {"agree": 3, "disagree": 0}, "on_each_pair's_order": {"agree": 3, "disagree": 0}, "mean_difference": 0.153, "mean_absolute_difference_as_percent_of_the_mean_size": 14.5, "mean_absolute_difference_in_changes_between_members_as_percent_of_their_mean_size": 1.4}, "ωB97M-V on a cluster against r²SCAN+rVV10": {"on_each_member's_sign": {"agree": 3, "disagree": 0}, "on_each_pair's_order": {"agree": 3, "disagree": 0}, "mean_difference": 0.28, "mean_absolute_difference_as_percent_of_the_mean_size": 26.5, "mean_absolute_difference_in_changes_between_members_as_percent_of_their_mean_size": 51.4}, "CCSD(T) on a cluster against r²SCAN+rVV10": {"on_each_member's_sign": {"agree": 2, "disagree": 0}, "on_each_pair's_order": {"agree": 1, "disagree": 0}, "mean_difference": 0.11, "mean_absolute_difference_as_percent_of_the_mean_size": 8.7, "mean_absolute_difference_in_changes_between_members_as_percent_of_their_mean_size": 15.4}}}, {"quantity": "the saddle's energy from the gas, in eV", "methods_and_checks": ["Plane-wave PAW DFT on slabs in VASP 6.6.1, with no zero-point terms. A learned potential proposed the structures, r²SCAN+rVV10 converged them, and any other method is a single point on those. This sort of step hasn't been checked against measurements. Where 17 of our saddles' energies from the gas were set against experiments, mostly for small molecules on silicon and metals, r²SCAN+rVV10 was off by 0.38 eV on average (70% of their mean size), and too low in 16. On the same structures the error was 0.30 eV (55%) in rev-vdW-DF2, 0.28 eV (51%) in RPBE. These checks, and any counts of repeated searches, are from calculations in our DFT code, another code. On our DFT code's structures for 81 cases, VASP's barriers and energies differed from that code's by a mean 0.016 eV in r²SCAN+rVV10 (1.4% of their mean size), by 0.009 eV or less in HSE06-D3(BJ) and RPBE (under 1%), and by 0.031 eV in rev-vdW-DF2 (3%). In the 38 quickest of 64 cases that were repeated whole, r²SCAN+rVV10's values differed by a median 0.013 eV (1%). But three of those searches ended with another path or site, and had values up to fourfold, or 1.5 eV, apart. RPBE has no dispersion term, so can put a state that dispersion binds, as it does a large adsorbed molecule, far too high. The methods' agreement is therefore also counted without it. A value “on a cluster” is a hybrid's on the slab, corrected to the named method on a cluster that is cut from it, and so isn't independent of that hybrid's."], "members": [{"member": "GaCH₃(g) + H* → GaH(CH₃)*", "r²SCAN+rVV10": -0.03, "HSE06-D3(BJ)": 0.05, "rev-vdW-DF2": 0.02, "RPBE": 0.78, "ωB97M-V on a cluster": 0.69}, {"member": "GeCl₂(g) + H* → GeHCl₂*", "r²SCAN+rVV10": 0.47, "CCSD(T) on a cluster": 0.62, "HSE06-D3(BJ)": 0.4, "rev-vdW-DF2": 0.53, "RPBE": 1.28, "ωB97M-V on a cluster": 0.68}, {"member": "SnCl₂(g) + H* → SnHCl₂*", "r²SCAN+rVV10": 0.72, "CCSD(T) on a cluster": 0.83, "HSE06-D3(BJ)": 0.61, "rev-vdW-DF2": 0.74, "RPBE": 1.54, "ωB97M-V on a cluster": 0.84}], "agreement": {"margin": 0.03, "all methods but RPBE and ωB97M-V on a cluster and CCSD(T) on a cluster": {"on_each_member's_sign": {"agree": 2, "disagree": 0, "too_close_to_tell": 1}, "on_each_pair's_order": {"agree": 3, "disagree": 0}}, "all methods": {"on_each_member's_sign": {"agree": 2, "disagree": 0, "too_close_to_tell": 1}, "on_each_pair's_order": {"agree": 2, "disagree": 0, "too_close_to_tell": 1}}, "HSE06-D3(BJ) against r²SCAN+rVV10": {"on_each_member's_sign": {"agree": 2, "disagree": 0, "too_close_to_tell": 1}, "on_each_pair's_order": {"agree": 3, "disagree": 0}, "mean_difference": -0.0333, "mean_absolute_difference_as_percent_of_the_mean_size": 21.3, "mean_absolute_difference_in_changes_between_members_as_percent_of_their_mean_size": 25.3}, "rev-vdW-DF2 against r²SCAN+rVV10": {"on_each_member's_sign": {"agree": 2, "disagree": 0, "too_close_to_tell": 1}, "on_each_pair's_order": {"agree": 3, "disagree": 0}, "mean_difference": 0.0433, "mean_absolute_difference_as_percent_of_the_mean_size": 10.7, "mean_absolute_difference_in_changes_between_members_as_percent_of_their_mean_size": 5.3}, "RPBE against r²SCAN+rVV10": {"on_each_member's_sign": {"agree": 2, "disagree": 0, "too_close_to_tell": 1}, "on_each_pair's_order": {"agree": 3, "disagree": 0}, "mean_difference": 0.813, "mean_absolute_difference_as_percent_of_the_mean_size": 200.0, "mean_absolute_difference_in_changes_between_members_as_percent_of_their_mean_size": 1.3}, "ωB97M-V on a cluster against r²SCAN+rVV10": {"on_each_member's_sign": {"agree": 2, "disagree": 0, "too_close_to_tell": 1}, "on_each_pair's_order": {"agree": 2, "disagree": 0, "too_close_to_tell": 1}, "mean_difference": 0.35, "mean_absolute_difference_as_percent_of_the_mean_size": 86.1, "mean_absolute_difference_in_changes_between_members_as_percent_of_their_mean_size": 80.0}, "CCSD(T) on a cluster against r²SCAN+rVV10": {"on_each_member's_sign": {"agree": 2, "disagree": 0}, "on_each_pair's_order": {"agree": 1, "disagree": 0}, "mean_difference": 0.13, "mean_absolute_difference_as_percent_of_the_mean_size": 21.8, "mean_absolute_difference_in_changes_between_members_as_percent_of_their_mean_size": 16.0}}}, {"quantity": "the adsorption energy, in eV", "methods_and_checks": ["Plane-wave PAW DFT on slabs in VASP 6.6.1, with no zero-point terms. A learned potential proposed the structures, r²SCAN+rVV10 converged them, and any other method is a single point on those. This sort of step hasn't been checked against measurements. Where 17 of our saddles' energies from the gas were set against experiments, mostly for small molecules on silicon and metals, r²SCAN+rVV10 was off by 0.38 eV on average (70% of their mean size), and too low in 16. On the same structures the error was 0.30 eV (55%) in rev-vdW-DF2, 0.28 eV (51%) in RPBE. These checks, and any counts of repeated searches, are from calculations in our DFT code, another code. On our DFT code's structures for 81 cases, VASP's barriers and energies differed from that code's by a mean 0.016 eV in r²SCAN+rVV10 (1.4% of their mean size), by 0.009 eV or less in HSE06-D3(BJ) and RPBE (under 1%), and by 0.031 eV in rev-vdW-DF2 (3%). In the 38 quickest of 64 cases that were repeated whole, r²SCAN+rVV10's values differed by a median 0.013 eV (1%). But three of those searches ended with another path or site, and had values up to fourfold, or 1.5 eV, apart. RPBE has no dispersion term, so can put a state that dispersion binds, as it does a large adsorbed molecule, far too high. The methods' agreement is therefore also counted without it. A value “on a cluster” is a hybrid's on the slab, corrected to the named method on a cluster that is cut from it, and so isn't independent of that hybrid's."], "members": [{"member": "GaCH₃(g) + H* → GaH(CH₃)*", "r²SCAN+rVV10": -0.68, "HSE06-D3(BJ)": -0.81, "rev-vdW-DF2": -0.6, "RPBE": -0.03, "ωB97M-V on a cluster": -0.5}, {"member": "GeCl₂(g) + H* → GeHCl₂*", "r²SCAN+rVV10": -0.66, "CCSD(T) on a cluster": -0.6, "HSE06-D3(BJ)": -0.77, "rev-vdW-DF2": -0.61, "RPBE": 0.28, "ωB97M-V on a cluster": -0.61}, {"member": "SnCl₂(g) + H* → SnHCl₂*", "r²SCAN+rVV10": -0.67, "CCSD(T) on a cluster": -0.69, "HSE06-D3(BJ)": -0.82, "rev-vdW-DF2": -0.63, "RPBE": 0.3, "ωB97M-V on a cluster": -0.7}], "agreement": {"margin": 0.03, "all methods but RPBE and ωB97M-V on a cluster and CCSD(T) on a cluster": {"on_each_member's_sign": {"agree": 3, "disagree": 0}, "on_each_pair's_order": {"agree": 0, "disagree": 0, "too_close_to_tell": 3}}, "all methods": {"on_each_member's_sign": {"agree": 0, "disagree": 2, "too_close_to_tell": 1}, "on_each_pair's_order": {"agree": 0, "disagree": 2, "too_close_to_tell": 1}}, "HSE06-D3(BJ) against r²SCAN+rVV10": {"on_each_member's_sign": {"agree": 3, "disagree": 0}, "on_each_pair's_order": {"agree": 0, "disagree": 0, "too_close_to_tell": 3}, "mean_difference": -0.13, "mean_absolute_difference_as_percent_of_the_mean_size": 19.4, "mean_absolute_difference_in_changes_between_members_as_percent_of_their_mean_size": null}, "rev-vdW-DF2 against r²SCAN+rVV10": {"on_each_member's_sign": {"agree": 3, "disagree": 0}, "on_each_pair's_order": {"agree": 0, "disagree": 0, "too_close_to_tell": 3}, "mean_difference": 0.0567, "mean_absolute_difference_as_percent_of_the_mean_size": 8.5, "mean_absolute_difference_in_changes_between_members_as_percent_of_their_mean_size": null}, "RPBE against r²SCAN+rVV10": {"on_each_member's_sign": {"agree": 0, "disagree": 2, "too_close_to_tell": 1}, "on_each_pair's_order": {"agree": 0, "disagree": 0, "too_close_to_tell": 3}, "mean_difference": 0.853, "mean_absolute_difference_as_percent_of_the_mean_size": 127.4, "mean_absolute_difference_in_changes_between_members_as_percent_of_their_mean_size": null}, "ωB97M-V on a cluster against r²SCAN+rVV10": {"on_each_member's_sign": {"agree": 3, "disagree": 0}, "on_each_pair's_order": {"agree": 0, "disagree": 0, "too_close_to_tell": 3}, "mean_difference": 0.0667, "mean_absolute_difference_as_percent_of_the_mean_size": 12.9, "mean_absolute_difference_in_changes_between_members_as_percent_of_their_mean_size": null}, "CCSD(T) on a cluster against r²SCAN+rVV10": {"on_each_member's_sign": {"agree": 2, "disagree": 0}, "on_each_pair's_order": {"agree": 0, "disagree": 0, "too_close_to_tell": 1}, "mean_difference": 0.02, "mean_absolute_difference_as_percent_of_the_mean_size": 6.0, "mean_absolute_difference_in_changes_between_members_as_percent_of_their_mean_size": null}}}, {"quantity": "the reaction energy, in eV", "methods_and_checks": ["Plane-wave PAW DFT on slabs in VASP 6.6.1, with no zero-point terms. A learned potential proposed the structures, r²SCAN+rVV10 converged them, and any other method is a single point on those. This sort of step hasn't been checked against measurements. Where 17 of our saddles' energies from the gas were set against experiments, mostly for small molecules on silicon and metals, r²SCAN+rVV10 was off by 0.38 eV on average (70% of their mean size), and too low in 16. On the same structures the error was 0.30 eV (55%) in rev-vdW-DF2, 0.28 eV (51%) in RPBE. These checks, and any counts of repeated searches, are from calculations in our DFT code, another code. On our DFT code's structures for 81 cases, VASP's barriers and energies differed from that code's by a mean 0.016 eV in r²SCAN+rVV10 (1.4% of their mean size), by 0.009 eV or less in HSE06-D3(BJ) and RPBE (under 1%), and by 0.031 eV in rev-vdW-DF2 (3%). In the 38 quickest of 64 cases that were repeated whole, r²SCAN+rVV10's values differed by a median 0.013 eV (1%). But three of those searches ended with another path or site, and had values up to fourfold, or 1.5 eV, apart. RPBE has no dispersion term, so can put a state that dispersion binds, as it does a large adsorbed molecule, far too high. The methods' agreement is therefore also counted without it. A value “on a cluster” is a hybrid's on the slab, corrected to the named method on a cluster that is cut from it, and so isn't independent of that hybrid's."], "members": [{"member": "GaCH₃(g) + H* → GaH(CH₃)*", "r²SCAN+rVV10": -1.55, "HSE06-D3(BJ)": -1.56, "rev-vdW-DF2": -1.3, "RPBE": -0.85, "ωB97M-V on a cluster": -1.34}, {"member": "GeCl₂(g) + H* → GeHCl₂*", "r²SCAN+rVV10": -1.14, "CCSD(T) on a cluster": -1.2, "HSE06-D3(BJ)": -1.29, "rev-vdW-DF2": -0.88, "RPBE": -0.32, "ωB97M-V on a cluster": -1.08}, {"member": "SnCl₂(g) + H* → SnHCl₂*", "r²SCAN+rVV10": -0.67, "CCSD(T) on a cluster": -0.7, "HSE06-D3(BJ)": -0.84, "rev-vdW-DF2": -0.45, "RPBE": 0.1, "ωB97M-V on a cluster": -0.71}], "agreement": {"margin": 0.03, "all methods but RPBE and ωB97M-V on a cluster and CCSD(T) on a cluster": {"on_each_member's_sign": {"agree": 3, "disagree": 0}, "on_each_pair's_order": {"agree": 3, "disagree": 0}}, "all methods": {"on_each_member's_sign": {"agree": 2, "disagree": 1}, "on_each_pair's_order": {"agree": 3, "disagree": 0}}, "HSE06-D3(BJ) against r²SCAN+rVV10": {"on_each_member's_sign": {"agree": 3, "disagree": 0}, "on_each_pair's_order": {"agree": 3, "disagree": 0}, "mean_difference": -0.11, "mean_absolute_difference_as_percent_of_the_mean_size": 9.8, "mean_absolute_difference_in_changes_between_members_as_percent_of_their_mean_size": 18.2}, "rev-vdW-DF2 against r²SCAN+rVV10": {"on_each_member's_sign": {"agree": 3, "disagree": 0}, "on_each_pair's_order": {"agree": 3, "disagree": 0}, "mean_difference": 0.243, "mean_absolute_difference_as_percent_of_the_mean_size": 21.7, "mean_absolute_difference_in_changes_between_members_as_percent_of_their_mean_size": 4.5}, "RPBE against r²SCAN+rVV10": {"on_each_member's_sign": {"agree": 2, "disagree": 1}, "on_each_pair's_order": {"agree": 3, "disagree": 0}, "mean_difference": 0.763, "mean_absolute_difference_as_percent_of_the_mean_size": 68.2, "mean_absolute_difference_in_changes_between_members_as_percent_of_their_mean_size": 13.6}, "ωB97M-V on a cluster against r²SCAN+rVV10": {"on_each_member's_sign": {"agree": 3, "disagree": 0}, "on_each_pair's_order": {"agree": 3, "disagree": 0}, "mean_difference": 0.0767, "mean_absolute_difference_as_percent_of_the_mean_size": 9.2, "mean_absolute_difference_in_changes_between_members_as_percent_of_their_mean_size": 28.4}, "CCSD(T) on a cluster against r²SCAN+rVV10": {"on_each_member's_sign": {"agree": 2, "disagree": 0}, "on_each_pair's_order": {"agree": 1, "disagree": 0}, "mean_difference": -0.045, "mean_absolute_difference_as_percent_of_the_mean_size": 5.0, "mean_absolute_difference_in_changes_between_members_as_percent_of_their_mean_size": 6.4}}}]}